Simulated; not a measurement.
{"formula": "LaAlO3", "space_group": "P-1", "property": "band gap", "method": {"name": "HSE06, without phonons or spin–orbit coupling, but for the values that name the coupling", "program": "dft"}, "notes": ["HSE06's band edges were sought on its k-mesh, at points where the ground state's bands lie at or near their edges, and where its own levels pointed to a narrower gap. So a place that symmetry doesn't fix is usually taken from those bands, and is only rough.", "Coordinates of k are in the reciprocal axes of the conventional cell."], "values": {"band_gap_eV": 6.01, "gap_type": "indirect, but nearly direct", "valence_top_at": "near k = (−0.23, 0.22, 0.41)", "conduction_bottom_at": "Γ", "least_direct_gap_eV": 6.04, "least_direct_gap_at": "Γ", "band_gap_with_spin_orbit_eV": 6.0}, "measured": ["Measured on LaAlO3 (amorphous): band gap 5.6 eV.", "Measured on LaAlO3 (perovskite, R-3c): band gap 5.6 eV.", "Measured on LaAlO3 (perovskite): band gap 5.6 eV (d-state bandgap).", "Measured on LaAlO3 (R-3c): band gap 5.6 eV (single crystal, optical measurement)."], "structure": {"cell": {"a": 6.81, "b": 6.87, "c": 9.718, "alpha": 70.23, "beta": 82.98, "gamma": 77.92}, "sites": [["La", "2i", 0.0654, 0.4125, 0.3349], ["La", "2i", 0.2401, 0.2462, 0.998], ["La", "2i", 0.4091, 0.7836, 0.3589], ["Al", "2i", 0.0644, 0.0248, 0.6998], ["Al", "2i", 0.2776, 0.7695, 0.9868], ["Al", "2i", 0.4078, 0.6631, 0.7103], ["O", "2i", 0.0502, 0.7236, 0.4052], ["O", "2i", 0.118, 0.5874, 0.0678], ["O", "2i", 0.143, 0.1082, 0.2628], ["O", "2i", 0.149, 0.0092, 0.8676], ["O", "2i", 0.2624, 0.9007, 0.6046], ["O", "2i", 0.2721, 0.4584, 0.7418], ["O", "2i", 0.3939, 0.8444, 0.1077], ["O", "2i", 0.3967, 0.405, 0.4103], ["O", "2i", 0.4754, 0.6904, 0.869]], "relaxed_in": "r²SCAN", "starting_structure": "a calculated one from the Alexandria database"}, "ground_state": {"method": "r²SCAN", "program": "dft", "energy_above_hull_meV_per_atom": 84, "band_gap_eV": 5.02, "magnetic_order": "none"}, "notes_on_the_results": {"notes": ["The gap with spin–orbit coupling is HSE06's, less the 0.01 eV that the coupling takes from the gap in r²SCAN on this structure.", "The remaining notes are on the crystal's structure and ground state.", "The crystal lies 84 meV per atom above another structure of this formula, a measured one (COD 1521190) in space group R-3c."], "on_the_method": {"known_error": "In our tests on 19 crystals other than halides to which it gave over 6 eV, HSE06 missed the measured gap, mostly an edge of absorption, by 0.65 eV on average, and was usually too narrow."}}, "run_times": {"this_property": ["HSE06 single point with band energies (30 atoms, 18 k-points, bands at 8 k-points): 29 s on 16 vCPUs (AMD EPYC).", "r²SCAN+SOC single point with band energies (30 atoms, 24 k-points, with a search for the band edges over many further k-points): 32 s on 16 vCPUs (AMD EPYC).", "Together these used 16 vCPU-minutes.", "Of these, the runs added for a study of the band edges with spin–orbit coupling (methods run: r²SCAN+SOC) used 8.5 vCPU-minutes.", "A calculation may also rest on runs that weren't added for it."]}}